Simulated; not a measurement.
{"formula": "KMnPuSe3", "space_group": "Cmcm", "property": "band gap", "method": {"name": "HSE06, without phonons or spin–orbit coupling", "program": "dft", "known_error": "We have no test on such magnets, and in our tests on four magnetic dioxides of actinides HSE06 missed the measured gap by 0.3 eV on average."}, "notes": ["Whether the gap is direct is judged in the zone of the magnetic cell, which is twice as large as the crystal's primitive cell and folds its bands.", "Excitations within a partly filled d shell can absorb light far below this gap.", "Spin–orbit coupling, which is left out, splits a partly filled f shell, and may change this gap markedly.", "The remaining notes are on the crystal's structure and ground state.", "A partly filled 5f shell has several states in r²SCAN, and a calculation can end in one that is up to 0.1 eV per atom above the lowest, with another gap and another ranking of the magnetic orders.", "r²SCAN puts the filled 5f levels of plutonium too high and the empty ones too low, so the real gap may be much wider than r²SCAN's.", "r²SCAN+rVV10 can choose the wrong magnetic order, or give one to a crystal that really has none."], "caution": "The crystal's structure or ground state is in some doubt; see the notes after the results.", "structure": {"cell": {"a": 4.244, "b": 14.241, "c": 11.226}, "sites": [["K", "4c", 0, 0.2542, 0.25], ["Mn", "4c", 0, 0.5354, 0.25], ["Pu", "4a", 0, 0, 0], ["Se", "4c", 0, 0.9341, 0.25], ["Se", "8f", 0, 0.3689, 0.5658]], "relaxed_in": "r²SCAN+rVV10", "starting_structure": "a calculated one from the Alexandria database"}, "values": {"band_gap_eV": 2.53, "gap_type": "indirect", "least_direct_gap_eV": 2.57, "band_gap_with_spin_orbit_eV": null}, "ground_state": {"method": "r²SCAN+rVV10", "program": "dft", "energy_above_hull_meV_per_atom": 20, "band_gap_eV": 0.76, "band_gap_with_spin_orbit_eV": 0.64, "magnetic_order": "antiferromagnetic"}, "notes_on_the_results": {"notes": ["HSE06 with spin–orbit coupling isn't set up here for magnets. The change that the coupling makes in r²SCAN+rVV10 would leave a gap of 2.41 eV, but what it does to this partly filled shell there needn't hold in HSE06.", "The remaining notes are on the crystal's structure and ground state.", "The ground state's moments on plutonium are the spins alone, without the orbital moments that spin–orbit coupling brings. The real moments on plutonium, and their order, may be quite different, or they may vanish.", "The ground state's band edges weren't searched for again with spin–orbit coupling, so its gap with that may be too wide."]}, "run_times": {"this_property": ["HSE06 single point with band energies, 2 runs (24 atoms, 12 k-points, bands at 7 k-points, spin-polarised): 33 to 73 min each on 32 vCPUs (Intel Xeon).", "PBEsol+U single point, 2 runs (24 atoms, 4 k-points, spin-polarised): 32 s to 7.8 min each on 4 vCPUs (Intel Xeon).", "PBEsol+U search for the lowest filling of the orbitals (24 atoms, 4 k-points, spin-polarised, light settings): 9.5 min on 4 vCPUs (Intel Xeon).", "Together these used 58 vCPU-hours."]}}